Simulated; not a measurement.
{"formula": "Nb2Co2AlSb", "space_group": "I-42d", "property": "second-order optical susceptibility", "method": {"name": "r²SCAN perturbation theory to third order, for the electrons at low frequency with the ions held", "program": "The DFT code, with our own scripts for the figures over directions", "known_error": "In our tests on CdTe, ZnGeP₂, GaAs and ZnO, whose gaps in r²SCAN are under 1.5 eV, the largest entries were 1.2, 1.2, 1.35 and 3.2 times those measured with infrared light (ZnO's by Zu et al., arXiv:2304.14532), and a smaller entry was far rougher."}, "notes": ["The response has local fields but no excitons, and keeps r²SCAN's own gap, which is about 0.8 eV on its k-mesh, though a mesh can miss the band edges.", "d is half of χ⁽²⁾, in Voigt's notation with x, y and z along a, b and c. Symmetry, and Kleinman's at low frequency, gives the entries that aren't listed, and all change sign in the inverted crystal.", "A powder's d is Kurtz and Perry's root mean square over orientations, which ignores phase matching. The largest d is a size, without its sign.", "A direction in square brackets is a lattice vector's.", "The values leave out spin–orbit coupling.", "The remaining notes are on the crystal's structure and ground state.", "r²SCAN puts the magnetic metals Cr, Fe and Co too low in energy beside many of their compounds, so one that has been made can seem unstable, most of all where that element is among its competing phases.", "In an intermetallic compound, boride, carbide or silicide of a transition metal, the gap in r²SCAN can be too wide as well as too narrow."], "structure": {"cell": {"a": 5.827, "c": 11.654}, "sites": [["Nb", "8c", 0, 0, 0.2434], ["Co", "8d", 0.2448, 0.25, 0.125], ["Al", "4a", 0, 0, 0], ["Sb", "4b", 0, 0, 0.5]], "relaxed_in": "r²SCAN", "starting_structure": "a calculated one from the Open Quantum Materials Database"}, "values": {"powder_d_pm_per_V": 109, "largest_d_with_pump_and_harmonic_polarised_alike_pm_per_V": 148, "light_polarised_for_that_d": "along [221]", "d_pm_per_V": {"d14": -128}, "refractive_indices_for_light_polarised": {"across c": 4.708, "along c": 4.715}, "miller_ratio_pm_per_V": 0.011}, "ground_state": {"method": "r²SCAN", "program": "dft", "energy_above_hull_meV_per_atom": 40, "magnetic_order": "none"}, "notes_on_the_results": {"notes": ["Miller's ratio is the powder's d over the cube of the mean linear susceptibility. The run bounds its own numerical error at 0.37 pm/V in an entry of d."]}, "run_times": {"this_property": ["r²SCAN DFPT Raman tensors and χ⁽²⁾ with their ground state (12 atoms, 4×4×4 k-mesh, 9×9×9 k-mesh for the density and further k-points of its own for the field's response): 5.4 min on 16 vCPUs (Intel Xeon)."]}}